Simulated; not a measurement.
{"formula": "Ti10PtSb5", "space_group": "I422", "property": "electric field gradients and quadrupole couplings", "method": {"name": "r²SCAN", "program": "dft", "known_error": "These runs use's own PAW data, which differ from the ground state's."}, "notes": ["The gradients are for atoms at rest. Vzz is the tensor's principal value of largest size. A coupling is the size of eQVzz/h, for the isotope's tabulated quadrupole moment Q (Stone, IAEA, INDC(NDS)-0833, 2021). A site's number counts its element's sites in the structure's order.", "Spin–orbit coupling is left out, which can move the gradients at and beside Pt and Sb. In our tests it moved some heavy elements' by next to nothing, and Bi's in Bi₂Se₃ by over half.", "We haven't compared a gradient at Pt with measurement, so the known error doesn't cover it."], "structure": {"cell": {"a": 10.479, "c": 5.289}, "sites": [["Ti", "4c", 0, 0.5, 0], ["Ti", "16k", 0.0765, 0.2233, 0.248], ["Pt", "2a", 0, 0, 0], ["Sb", "2b", 0, 0, 0.5], ["Sb", "8j", 0.1634, 0.6634, 0.25]], "relaxed_in": "r²SCAN", "starting_structure": "a guess, made by putting other elements into another crystal's structure, and relaxing or resizing it with learned potentials"}, "values": {"sites": {"Ti1": {"Vzz_1e21_V_per_m2": -3.28, "asymmetry": 0.03, "isotope": "49Ti", "quadrupole_coupling_size_MHz": 19.6, "highest_NQR_line_MHz": 4.2}, "Ti2": {"Vzz_1e21_V_per_m2": -2.71, "asymmetry": 0.28, "isotope": "49Ti", "quadrupole_coupling_size_MHz": 16.2, "highest_NQR_line_MHz": 3.44}, "Pt": {"Vzz_1e21_V_per_m2": 15.3, "asymmetry": 0.0, "Vzz_axis": "along c (towards a neighbouring Sb)"}, "Sb1": {"Vzz_1e21_V_per_m2": 9.74, "asymmetry": 0.0, "isotope": "121Sb", "quadrupole_coupling_size_MHz": 128, "highest_NQR_line_MHz": 38.4}, "Sb2": {"Vzz_1e21_V_per_m2": 13.9, "asymmetry": 0.55, "isotope": "121Sb", "quadrupole_coupling_size_MHz": 182, "highest_NQR_line_MHz": 51.9}}}, "ground_state": {"method": "r²SCAN", "program": "dft", "energy_above_hull_meV_per_atom": 0, "magnetic_order": "none"}, "notes_on_the_results": {"notes": ["By Löwdin's projections in the DFT code, Pt's d orbitals hold 8.92 electrons, and dxy + dx²−y² − (dxz + dyz)/2 − dz² is +0.07, with z along the axis of Vzz. These counts move charge from anions to cations, so they compare only between sites with like neighbours, and to about 0.03 electron. A positive imbalance makes Vzz more positive, but uneven p orbitals, which aren't counted, often outweigh it.", "The gradient at Pt is what is left of large parts that cancel.", "At Ti1, Ti2, Sb1 and Sb2, a coarser mesh of k-points may change the gradient by up to a quarter, or by 0.04 × 10²¹ V/m² where it is small."]}, "run_times": {"this_property": ["r²SCAN single point with electric field gradients (16 atoms, 648 k-points): 3.3 min on 4 vCPUs (Intel Xeon).", "r²SCAN single point with electric field gradients on a coarser k-mesh as a check (16 atoms, 320 k-points): 2.7 min on 4 vCPUs (Intel Xeon).", "r²SCAN single point (16 atoms, 320 k-points): 74 s on 4 vCPUs (AMD EPYC).", "Together these used 29 vCPU-minutes."]}}